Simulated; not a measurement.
{"formula": "Ag2In2SiS6", "space_group": "Cc", "property": "surface energy and band edges", "of": {"face": "(1 1 0)", "terminations": ["half a plane of S, with half a plane of Ag at 1.00 Å and S at 1.20 Å beneath it as cut", "half a plane of Ag, with half a plane of S at 1.00 Å and 2 S at 1.30 Å beneath it as cut"]}, "method": {"name": "r²SCAN on a slab", "program": "dft"}, "notes": ["The cut isn't flat, but goes round some atoms.", "The cut breaks 7.2 Ag–S (2.54 to 2.75 Å) and 1.2 In–S (2.49 Å) bonds per nm², for the two new faces together.", "The slab's two sides differ, so its energy and stress are their means, and any pair of numbers is in the order of the terminations.", "The slab is bare and stoichiometric. A learned potential (PET-OMat) chose its cut.", "The remaining notes are on the crystal's structure and ground state.", "r²SCAN puts Cu's and Ag's filled d levels too high, so such a compound's gap is typically 0.6 to 1.1 eV too narrow, and can close."], "caution": "Some of these results are doubtful; see the notes after them.", "structure": {"cell": {"a": 12.247, "b": 7.209, "c": 12.225, "beta": 109.39}, "sites": [["Ag", "4a", 0, 0.0871, 0], ["Ag", "4a", 0.1998, 0.2908, 0.6515], ["In", "4a", 0.019, 0.4055, 0.3023], ["In", "4a", 0.3388, 0.0616, 0.0001], ["Si", "4a", 0.2722, 0.2327, 0.2445], ["S", "4a", 0.0087, 0.2633, 0.4838], ["S", "4a", 0.2021, 0.2564, 0.0613], ["S", "4a", 0.2011, 0.003, 0.7994], ["S", "4a", 0.2231, 0.474, 0.3183], ["S", "4a", 0.393, 0.2293, 0.6156], ["S", "4a", 0.4551, 0.2401, 0.2957]], "relaxed_in": "r²SCAN", "starting_structure": "a calculated one from the Materials Project", "slab": {"atoms": 66, "thickness_A": 18.3, "surface_cell": {"a": 7.11, "b": 12.23, "gamma": 73.4}}}, "values": {"mean_surface_energy_J_per_m2": null, "ionisation_energy_eV": null, "electron_affinity_eV": null}, "ground_state": {"method": "r²SCAN", "program": "dft", "energy_above_hull_meV_per_atom": 0, "magnetic_order": "none"}, "notes_on_the_results": {"notes": ["As cut, the slab has an electric field inside, from a polar cut or from charge that passes between its sides, and it wasn't relaxed. Another termination of this face needn't have one. Such a field tilts a slab's levels, and makes its energy depend on its thickness. So its figures are unreliable, and none is given as a value."], "on_the_method": {"known_error": "None applies, since it gives no value."}}, "run_times": {"this_property": ["The learned potential PET-OMat, first guess at the structure, which DFT may not use (22 atoms): 8 s on 4 vCPUs (Intel Xeon).", "The learned potential PET-OMat, screening and relaxations of candidate slabs, 5 runs (at most 128 atoms): from 1.8 min (1 face) to 8.4 min (14 faces) on 16 vCPUs (AMD EPYC), summing to 19 min.", "r²SCAN single point, 29 runs: from 21 s (44 atoms, 6 k-points, cell with vacuum) to 11 min (88 atoms, 40 k-points, cell with vacuum) on 16 vCPUs (AMD EPYC), summing to 75 min.", "r²SCAN single point, 6 runs: from 32 s (22 atoms, 3×3×3 k-mesh) to 46 s (22 atoms, 28 k-points) on 4 vCPUs (AMD EPYC), summing to 4.1 min.", "r²SCAN relaxation in a fixed cell, 5 runs (cell with vacuum): from 57 s (44 atoms, 6 k-points, 8 steps) to 2.7 min (110 atoms, 4 k-points, 8 steps) on 16 vCPUs (AMD EPYC), summing to 7.3 min.", "r²SCAN single point with band energies, 2 runs (cell with vacuum): 2.8 min (66 atoms, 12 k-points, bands at 17 k-points) and 4.3 min (110 atoms, 4 k-points, bands at 14 k-points) on 16 vCPUs (AMD EPYC).", "r²SCAN single point with band energies, 2 runs (22 atoms, bands at 1 k-point): 27 s (18 k-points) and 37 s (32 k-points) on 4 vCPUs (AMD EPYC).", "HSE06 single point (22 atoms, 32 k-points): 32 s on 32 vCPUs (AMD EPYC).", "HSE06 single point, 2 runs (cell with vacuum): 3.9 min (66 atoms, 1 k-point) and 34 min (44 atoms, 6 k-points) on 16 vCPUs (AMD EPYC).", "Together these used 40 vCPU-hours.", "These runs were for 8 cuts of its faces together."]}}